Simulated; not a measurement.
{"formula": "Pb(PF6)2", "space_group": "P-4m2", "property": "relaxed structure and formation energy", "method": {"name": "r²SCAN+rVV10", "program": "dft", "known_error": "On layered crystals in our tests, it missed measured formation enthalpies by 0.08 eV per atom and volumes by 1.9% on average; but in 131 F-rich crystals, r²SCAN+rVV10, mostly without a U, made every volume smaller than the measured one, by 6% on average. Its competing phases and elements may have used any of our builds. Put on one zero, their energies agreed within 0.13 meV per atom in nine of ten, but about one magnetic run in fifty ended in another state."}, "notes": ["The values with spin–orbit coupling rest on a further run, with no atom moved. All the others leave it out. In our tests on four compounds of Pb, formation energies lay 0.12 eV per atom below measured enthalpies on average without the coupling, and 0.03 below with it.", "The hull is built from a list of measured and predicted phases of these elements, in the same method. Most of those were relaxed by a learned potential and then loosely by DFT, which in a few left the potential's cell as it was.", "Without spin–orbit coupling, which lowers free atoms of Tl, Pb, Bi and Po, the cohesive energy is too high.", "A label such as F1 counts that element's sites, in the structure's order.", "The formation energy is relative to fcc Pb, black P (measured enthalpies usually start from red P or else from white P, which lies higher) and F₂ molecules.", "Our list of phases has no other structure of this formula, so none was compared.", "Without spin–orbit coupling, the gap in r²SCAN+rVV10 of a halide of Tl or Pb is typically about 10% too narrow.", "With spin–orbit coupling a gap in r²SCAN+rVV10 is usually too narrow, so it needn't be nearer the real one than the gap without."], "structure": {"cell": {"a": 5.4, "c": 7.199}, "sites": [["Pb", "1a", 0, 0, 0], ["P", "2g", 0, 0.5, 0.2695], ["F", "2g", 0, 0.5, 0.0336], ["F", "2g", 0, 0.5, 0.4855], ["F", "8l", 0.2105, 0.287, 0.2571]], "relaxed_in": "r²SCAN+rVV10", "before_relaxation": {"source": "a calculated one, made by putting other elements into a structure from the Materials Project or the Crystallography Open Database and relaxing it with the learned potential PET-OMat", "space_group": "P-4m2", "cell": {"a": 5.506, "c": 7.713}, "sites": [["Pb", "1a", 0, 0, 0], ["P", "2g", 0, 0.5, 0.2592], ["F", "2g", 0, 0.5, 0.036], ["F", "2g", 0, 0.5, 0.4639], ["F", "8l", 0.2091, 0.2878, 0.2473]]}}, "values": {"formation_energy_eV_per_atom": -2.794, "energy_above_hull_meV_per_atom": 30, "cohesive_energy_eV_per_atom": 4.18, "band_gap_eV": 7.12, "gap_is_direct": false, "least_direct_gap_eV": 7.29, "density_g_per_cm3": 3.93, "volume_Å3_per_atom": 13.99, "magnetic_order": "none", "formation_energy_with_spin_orbit_eV_per_atom": -2.767, "band_gap_with_spin_orbit_eV": 5.85, "least_direct_gap_with_spin_orbit_eV": 5.88, "dimensions_of_bonding": 2, "is_polar": false, "nearest_neighbours_Å": {"P–F": 1.55, "Pb–F": 2.67}, "neighbours": {"Pb": "12 F (8 at 2.67 and 4 at 2.71 Å) [distorted PbF₁₂ cuboctahedron]", "P": "6 F (1 at 1.55, 4 at 1.62 and 1 at 1.70 Å)", "F1": "1 P at 1.70 Å and 2 Pb at 2.71 Å", "F2": "1 P at 1.55 Å", "F3": "1 P at 1.62 Å and 1 Pb at 2.67 Å (P–F–Pb 99°)"}, "lowest_mixture_of_other_formulas": [{"formula": "Pb(PF6)F", "space_group": "P-1", "share_of_atoms": 0.6, "formation_energy_eV_per_atom": -2.822, "structure_is_by_analogy": true}, {"formula": "PF5", "space_group": "P6_3/mmc", "share_of_atoms": 0.4, "formation_energy_eV_per_atom": -2.827, "structure_is_from": "the Materials Project"}], "energy_above_that_mixture_meV_per_atom": 30}, "notes_on_the_results": {"notes": ["DFT reaches this structure both by itself and after a learned potential has taken the relaxation's first steps. No distortion of lower symmetry was looked for, except any that an order of spins or orbitals brings, so the crystal may be unstable against one.", "Through its 12 F, Pb shares faces with 4 P, and corners with 4 Pb. Through its 6 F, P shares faces with 2 Pb.", "The strongest bonds, judged by their lengths, form layers, and the shortest contact between those is F–F at 2.88 Å.", "No moments survive from a start with parallel spins.", "The band gap is indirect, from A to X. The least direct gap lies at M."]}, "run_times": {"relaxation_and_ground_state": ["r²SCAN+rVV10 single point, 3 runs (15 atoms): from 9 s (36 k-points) to 17 s (48 k-points, spin-polarised) on 4 vCPUs (Intel Xeon), summing to 40 s.", "r²SCAN+rVV10 relaxation, 2 runs (15 atoms): 21 s (36 k-points, 8 steps) and 24 s (48 k-points, 10 steps) on 4 vCPUs (Intel Xeon).", "r²SCAN+rVV10 relaxation (15 atoms, 192 k-points, 2 steps): 6 s on 16 vCPUs (Intel Xeon).", "r²SCAN+rVV10 single point with band energies, 6 runs (15 atoms, 54 k-points): from 9 s (bands at 6 k-points) to 17 s (bands at 40 k-points) on 4 vCPUs (Intel Xeon), summing to 74 s.", "r²SCAN+rVV10+SOC single point with band energies, 2 runs (15 atoms, 36 k-points): 5 s (bands at 10 k-points) and 19 s (with a search for the band edges over many further k-points) on 16 vCPUs.", "Together these used 19 vCPU-minutes."]}}